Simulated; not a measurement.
{"formula": "Ca3(AsO4)2", "space_group": "R-3m", "property": "elastic stiffness", "method": {"name": "r²SCAN, from the stresses under strains of about 1% with the atoms relaxed, at 0 K", "program": "dft", "known_error": "In our tests of r²SCAN on semiconductors and insulators without moments, the bulk modulus was typically 6% from the measured one (167 crystals), and the shear modulus 4%, mostly too high (57)."}, "notes": ["The constants are the independent ones, in Voigt's notation, with x along a and y in the plane of a and b.", "The first three moduli are a polycrystal's, as Hill's means of Reuss's and Voigt's bounds, and they give the sound speeds and the Debye temperature. The hydrostatic bulk modulus is a single crystal's, in the limit of zero pressure. The minimum conductivity is Cahill's estimate of what vibrations alone would carry in the same solid fully disordered, at high temperature, and isn't the crystal's.", "An elastically stable crystal can still have unstable vibrations.", "The remaining notes are on the crystal's structure and ground state.", "The gap in r²SCAN is typically 20 to 30% too narrow, by our tests."], "caution": "Some of these results are doubtful; see the notes after them.", "values": {"bulk_modulus_GPa": 107, "shear_modulus_GPa": 19.8, "young_modulus_GPa": 56.0, "poisson_ratio": 0.41, "elastically_stable": true, "elastic_constants_GPa": {"C11": 159, "C12": 61.7, "C13": 73.7, "C33": 254, "C44": 3.5, "C14": 8.9}, "density_g_per_cm3": 4.05, "hydrostatic_bulk_modulus_GPa": 104, "bulk_modulus_bounds_GPa": [104, 110], "shear_modulus_bounds_GPa": [4.3, 35.3], "universal_anisotropy_index": 37, "bulk_over_shear_modulus": 5.41, "young_moduli_along_x_y_z_GPa": [80.7, 80.7, 205], "linear_compressibilities_along_x_y_z_per_TPa": [3.99, 3.99, 1.62], "longitudinal_sound_speed_km_per_s": 5.74, "transverse_sound_speed_km_per_s": 2.21, "mean_sound_speed_km_per_s": 2.51, "debye_temperature_K": 321, "minimum_lattice_thermal_conductivity_W_per_m_K": 1.0}, "measured": ["Measured on Ca3(AsO4)2 (R3c): density 3.62 g/cm³ (293 K).", "Measured on Ca3(AsO4)2 (phase not stated): density 3.62 g/cm³ (described as amorphous powder).", "Measured on Ca3(AsO4)2 (R3c): density 3.6 g/cm³ (298 K)."], "structure": {"cell": {"a": 5.479, "c": 18.813}, "sites": [["Ca", "3a", 0, 0, 0], ["Ca", "6c", 0, 0, 0.1986], ["As", "6c", 0, 0, 0.4044], ["O", "6c", 0, 0, 0.3158], ["O", "18h", 0.1649, 0.8351, 0.1003]], "relaxed_in": "r²SCAN", "starting_structure": "a guess, made by putting other elements into another crystal's structure, and relaxing or resizing it with learned potentials"}, "ground_state": {"method": "r²SCAN", "program": "dft", "energy_above_hull_meV_per_atom": 24, "magnetic_order": "none"}, "notes_on_the_results": {"notes": ["The crystal is so anisotropic that its polycrystal's shear modulus, and what follows from that, is only a rough guide. The stiffness against a strain in the proportions ε₁ = −0.1, ε₂ = 0.1, ε₄ = 1 is so near zero that a small error could make the crystal unstable.", "The remaining notes are on the crystal's structure and ground state.", "The crystal lies 24 meV per atom above another structure of this formula, one from the Materials Project in space group R3."]}, "run_times": {"this_property": ["r²SCAN relaxation in a fixed cell for the elastic constants, 4 runs (13 atoms, 128 k-points, 5 steps): 11 to 14 s each on 16 vCPUs (AMD EPYC), summing to 48 s.", "r²SCAN relaxation in a fixed cell for the elastic constants (13 atoms, 128 k-points, 2 steps): 13 s on 4 vCPUs (AMD EPYC).", "Together these used 14 vCPU-minutes."]}}